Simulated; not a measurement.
{"defect": "interstitial O", "place": "0.9 Å into the InP from interface 2, the lower cation-terminated (001) face of InP under Al₂O₃", "stack": "Al₂O₃ on In-terminated InP(001)", "series": ["interstitial O in a stack of Al₂O₃ on In-terminated InP(001), by its depth at interface 2, the lower cation-terminated (001) face of InP under Al₂O₃"], "model": "The clean cell has 262 atoms and is 11.8 × 11.8 Å in the plane. It repeats 19 Å of InP and 13 Å of amorphous Al₂O₃, with no vacuum. The cell is a periodic stack of 19 Å of InP(001), at its own r²SCAN lattice in the plane, and 13 Å of amorphous Al₂O₃, of about 3.2 g/cm³. The channel's two faces have 34 In–O and 2 In–H bonds. The film has just enough oxygen to close every shell. The learned potentials NEP89 and PET-MAD melted the film and cooled it over about 140 ps, with restraints that kept the faces' chosen bonds, the layers and a small dipole, and kept it from crystallising. It was chosen from several such quenches for a clean gap and a weak field in the channel, in r²SCAN, as Al₂O₃ on cation-terminated In₀.₅Ga₀.₅As(001), whose elements were then changed. r²SCAN made and undid 12 defects in it, to let it settle, and relaxed its atoms and its period. A real interface has many local structures, and this is only one model. The disorder of so small a cell leaves a built-in field of about 0.5 V/nm in the film, in HSE06, which shifts its levels with depth.", "method": "Plane-wave PAW DFT in our DFT code, with waves that fade out about a cutoff of 510 eV and end at 561, the one k-point (¼, ¼, ¼) and 0.01 eV of Gaussian smearing. The meta-GGA r²SCAN and the screened hybrid HSE06 each relaxed all the atoms, at a fixed lattice. The learned potential PET-MAD, which knows no charge, relaxed 76 starts near this site and proposed 22 forms. Rough neutral single points, and then the relaxed states' orbitals, suggested which charges could be stable with the Fermi level between about -1.3 and 2.9 eV on HSE06's scale below. No charge past ±4 was tried, nor past ±2 in a cell that differs from the clean one only by an O atom or an added H. r²SCAN relaxed the likeliest forms, and some that were built by rule, with the charge +1, 0, −1 or −2. In each charge that it held, it also relaxed any new form among the lowest two that another learned potential found from those forms and 32 or more distortions. That search had two rounds, whose starts and forms are counted together, repeats included. The second had more and other distortions, and handed up to twice as many forms to r²SCAN. HSE06 relaxed the lowest of them and further starts, with the charge +2, +1, 0, −1 or −2. Each charge's lowest state was then solved again, in every functional, with a free spin and a search for lower electronic states. A charge counts only if it stays at the defect. Its periodic images are removed by this study's own solution of Komsa and Pasquarello's model, with a Gaussian charge and a fitted dipole between layers of calculated permittivity, lined up at the far atoms. As a check, HSE06 relaxed each state again in a cell of twice the area, without that search. A layer's band edges are calculated apart, in the same functional on a k-mesh, and lined up by the potential at its inner atoms. They are the bulk material's, and lack a thin layer's confinement, though a monolayer's are those of the lone sheet. A crystal's have r²SCAN's shift from spin–orbit coupling, which nothing else has, and a glass's lie in the tails of its bands. No energy has vibrations or temperature.", "known_errors": "Against 10 measured levels of dangling bonds at Si and SiC under SiO₂, HSE06 was 0.58 eV off on average (28% of the gap). That failed our check, as it did no better between like cases than predicting no change. On Si its +1/0 levels were on average 0.31 eV too low (28%), and its 0/−1 levels 0.13 eV too high (12%). On SiC those of a C adatom over a second-layer C, which may not be the measured centre, were 2.01 eV too high (62%). Against 46 measured levels of main-group defects in bulk crystals, placed in the middle of such stacks' channels, HSE06 gave a value for 43, and was 0.13 eV off on average (7% of the gap). That missed our marks, but beat predicting no change between like cases. Against 24 measured levels of transition metals placed likewise, HSE06 was 0.18 eV off on average (13% of the gap). That passed our check. Against 9 measured levels in insulators, which are less surely assigned, HSE06 gave a value for 7, and was 0.54 eV off on average (8% of the insulator's calculated gap), mostly too low. That missed our marks, but beat predicting no change between like cases. Against 36 measured valence offsets at insulators, HSE06 was 0.73 eV off on average (36% of their size), mostly too low. That missed our marks, but beat predicting no change between like cases. HSE06's isotropic hyperfine couplings were a median of 22% from 9 measured ones. That missed our marks, but beat predicting no change between like cases. This stack's HSE06 barrier for electrons from the valence edge of InP into amorphous Al₂O₃, as a mean over its interfaces, is 0.16 eV (4%) over the median of 2 laboratories' measurements, which span 0.6 eV. A 4×4 k-mesh moved r²SCAN's formation energies of seven defects by up to 0.03 eV (about 1%) in a stack on Si that is 12 Å wide, and a Si vacancy's by 0.18 eV (about 5%) in one of 11 Å. The search for forms had one round unless the method says two, and it can miss a lower one, above all in a glass. After one round, a harder search put some charge over 0.1 eV lower in r²SCAN in 18 of 70 random defects, by 0.55 eV on average (19% of those formation energies) and up to 1.3. After two, a third round did so in 8 of 50 others, by 0.47 eV on average (23% of those formation energies) and up to 1.0. A state with fewer than two unpaired electrons had our DFT code's light search for lower electronic states, and its standard one lowered none of 180 such states. In 139 defects, VASP's r²SCAN levels on the same structures differed by 0.02 eV on average (0.8% of the first layer's HSE06 gap).", "notes": ["In a cell of twice the area, charge −2 didn't stay at the defect or gave no result, so it may be bound only by the small cell.", "At a level outside the gap of InP, one of the two charges would in time give its carrier to those bands. It stays at the defect here, since this thin cell's gap is wider or its own atoms hold it."], "conventions": "Edges, levels and orbitals count from each functional's own valence edge of InP, where that layer comes nearest to the defect. A formation energy has the Fermi level there, and exchanges atoms with O₂ molecules. Atoms keep their numbers in the clean stack. The near atoms' places count from the defect's centre, with z across the layers. Each is at its periodic image nearest that, so a bond may cross the cell's edge. An IAO charge is an atom's charge in our DFT code's intrinsic atomic orbitals. A distortion includes any shift of whole layers against each other, which so small a cell can exaggerate.", "band_edges_eV": {"HSE06": {"InP": {"valence": 0.0, "conduction": 1.32}, "amorphous Al₂O₃": {"valence": -1.3, "conduction": 4.14}}, "HISS": {"InP": {"valence": 0.0, "conduction": 1.7}, "amorphous Al₂O₃": {"valence": -1.75, "conduction": 4.76}}, "TASK": {"InP": {"valence": 0.0, "conduction": 1.78}, "amorphous Al₂O₃": {"valence": -0.83, "conduction": 5.28}}, "r²SCAN": {"InP": {"valence": 0.0, "conduction": 1.0}, "amorphous Al₂O₃": {"valence": -0.76, "conduction": 3.62}}, "G₀W₀ from HSE06, in the bulk crystal, on HSE06's scale, with no like correction to the defect's levels": {"known_error": "G₀W₀'s edges aren't shown to be better than the hybrids'. It has no vertex terms or vibrations, its gap of Si is 1.41 eV, or 26% over the 1.12 measured at room temperature, and a start from r²SCAN made seven crystals' gaps 6 to 15% narrower.", "InP": {"valence": -0.57, "conduction": 0.9}}}, "lowest held charges as the Fermi level rises through the gap of InP": {"HSE06": ["0"], "HISS": ["0"], "TASK": ["0"], "r²SCAN": ["0"]}, "charge_transition_levels": [{"charges": "+1/0", "eV": {"HSE06": -0.22, "HISS": -0.24}, "against InP": {"under the valence edge": ["HSE06", "HISS"]}, "in_HSE06": {"both_charges_can_be_the_lowest": true, "from the edges of InP, eV": {"over_valence": -0.22, "under_conduction": 1.55}, "from the edges of amorphous Al₂O₃, eV": {"over_valence": 1.08, "under_conduction": 4.36}, "at the fixed atoms of charge +1": {"vertical_level_eV": -0.06, "relaxation_energy_eV": 0.17}, "eV in a cell of twice the area": -0.32}}, {"charges": "0/−1", "eV": {"HSE06": 3.25, "HISS": 3.7, "TASK": 2.97, "r²SCAN": 2.69}, "against InP": {"over the conduction edge": ["HSE06", "HISS", "TASK", "r²SCAN"]}, "in_HSE06": {"both_charges_can_be_the_lowest": false, "mass_weighted_distortion_angstrom_root_u": 12.3, "note": "The two charges differ in their bonds, so the distortion and any relaxation energy include that rebonding, which may have a barrier.", "from the edges of InP, eV": {"over_valence": 3.25, "under_conduction": -1.93}, "from the edges of amorphous Al₂O₃, eV": {"over_valence": 4.55, "under_conduction": 0.88}, "at the fixed atoms of charge −1": {"vertical_level_eV": 0.08, "relaxation_energy_eV": 3.17}, "eV in a cell of twice the area": 3.34}}, {"charges": "0/−2", "eV": {"HSE06": 1.93, "HISS": 2.24, "TASK": 1.89, "r²SCAN": 1.6}, "against InP": {"over the conduction edge": ["HSE06", "HISS", "TASK", "r²SCAN"]}, "in_HSE06": {"both_charges_can_be_the_lowest": true, "mass_weighted_distortion_angstrom_root_u": 10.7, "that without the shift of the whole InP against the rest": 8.9, "note": "The two charges differ in their bonds, so the distortion and any relaxation energy include that rebonding, which may have a barrier.", "note_on_the_distortion": "Its largest move is O117's, about 6 Å from the defect, and may be a rearrangement of the stack's own. The atoms within 5 Å of the defect give 4.5 Å√u.", "from the edges of InP, eV": {"over_valence": 1.93, "under_conduction": -0.61}, "from the edges of amorphous Al₂O₃, eV": {"over_valence": 3.23, "under_conduction": 2.21}}}, {"charges": "−1/−2", "eV": {"HSE06": 0.61, "HISS": 0.78, "TASK": 0.81, "r²SCAN": 0.51}, "against InP": {"in the gap": ["HSE06", "HISS", "TASK", "r²SCAN"]}, "in_HSE06": {"both_charges_can_be_the_lowest": false, "note": "The two charges differ in their bonds, so the distortion and any relaxation energy include that rebonding, which may have a barrier.", "from the edges of InP, eV": {"over_valence": 0.61, "under_conduction": 0.71}, "from the edges of amorphous Al₂O₃, eV": {"over_valence": 1.91, "under_conduction": 3.53}}}], "U = E(q+1) + E(q−1) − 2E(q), in eV, by q": {"0": {"HSE06": 3.47, "HISS": 3.94}, "−1": {"HSE06": -2.64, "HISS": -2.92, "TASK": -2.16, "r²SCAN": -2.19}}, "charge_states": [{"charge": "+1", "formation_energy_eV": {"HSE06": -1.37, "HISS": -1.6}, "in_HSE06": {"net_spin_moment_mu_B": 1, "atoms": [{"atom": "O263", "bonds_angstrom": {"P11": 1.55, "In3": 2.068}, "bond_angles_degrees": [140.0], "iao_charge": -0.81}, {"atom": "In3", "bonds_angstrom": {"O123": 2.022, "O263": 2.068, "O128": 2.226, "O118": 2.394, "P14": 2.494}, "iao_charge": 1.08, "iao_charge_in_the_clean_stack": 0.9}, {"atom": "P11", "bonds_angstrom": {"O263": 1.55, "In4": 2.473, "In20": 2.633, "In19": 2.641}, "bond_angles_degrees": [98.8, 102.5, 103.6, 110.6, 118.6, 118.7], "iao_charge": 0.52, "iao_charge_in_the_clean_stack": -0.34}], "new_bonds_angstrom": {"In3–O263": 2.07, "P11–O263": 1.55}, "broken_bonds_angstrom": {"In3–P11": 3.4}, "largest_move_of_a_host_atom_angstrom": {"within 5 Å": 0.46, "beyond": 0.3}, "hirshfeld_spins": {"P11": 0.21, "O263": 0.11, "P10": 0.06, "In20": 0.05}, "hyperfine_couplings_MHz": [{"atom": "In20", "isotope": "In-115", "isotropic": -239.6, "principal_values": [-273.3, -272.4, -173.1]}, {"atom": "P11", "isotope": "P-31", "isotropic": 9.1, "principal_values": [-85.6, -77.3, 190.2]}, {"atom": "P10", "isotope": "P-31", "isotropic": 9.5, "principal_values": [-17.2, -15.9, 61.6]}, {"atom": "P25", "isotope": "P-31", "isotropic": 12.7, "principal_values": [-12.6, -9.9, 60.6]}], "localised_orbitals": [{"eV": -0.16, "spin": "down", "filling": 0.0, "share_on_the_near_atoms": 0.47, "largest_shares": {"P11": 0.19, "O263": 0.09, "In20": 0.06, "P10": 0.06}}], "included_correction_for_periodic_images_eV": 0.0, "near_atoms_angstrom": {"O263": [-0.03, -0.02, 0.07], "P11": [0.49, 0.65, 1.37], "In3": [-1.74, -0.93, -0.67], "O118": [-0.37, -2.83, -1.16], "In4": [2.02, 2.3, 0.35], "O128": [-3.05, 0.84, -0.95], "O123": [-1.99, -0.46, -2.62], "O119": [0.64, 3.33, -0.84], "In20": [2.1, -0.96, 2.68], "O124": [2.65, 1.87, -1.6], "In19": [-1.17, 2.19, 2.74], "P14": [-2.77, -2.41, 1.06], "In2": [1.49, -3.65, -0.51], "O216": [0.43, 1.98, -3.46], "Al161": [1.46, 2.95, -2.35], "P10": [3.33, -2.27, 0.88], "Al225": [-1.32, -1.42, -3.85]}}, "change of HSE06's formation energy in a cell of twice the area, eV": 0.02}, {"charge": "0", "formation_energy_eV": {"HSE06": -1.59, "HISS": -1.84, "r²SCAN": -1.69}, "in_HSE06": {"net_spin_moment_mu_B": 0, "atoms": [{"atom": "O263", "bonds_angstrom": {"P11": 1.571, "In3": 2.036}, "bond_angles_degrees": [136.0], "iao_charge": -0.86}, {"atom": "In3", "bonds_angstrom": {"O123": 2.03, "O263": 2.036, "O128": 2.236, "O118": 2.422, "P14": 2.498}, "iao_charge": 1.08, "iao_charge_in_the_clean_stack": 0.9}, {"atom": "P11", "bonds_angstrom": {"O263": 1.571, "In4": 2.444, "In20": 2.53, "In19": 2.585}, "bond_angles_degrees": [97.5, 99.9, 104.9, 112.4, 118.6, 118.7], "iao_charge": 0.44, "iao_charge_in_the_clean_stack": -0.34}], "new_bonds_angstrom": {"In3–O263": 2.04, "P11–O263": 1.57}, "broken_bonds_angstrom": {"In3–P11": 3.35}, "largest_move_of_a_host_atom_angstrom": {"within 5 Å": 0.46, "beyond": 0.3}, "included_correction_for_periodic_images_eV": 0.0, "near_atoms_angstrom": {"O263": [0.0, 0.0, 0.0], "P11": [0.51, 0.63, 1.35], "In3": [-1.71, -0.89, -0.65], "In4": [1.99, 2.32, 0.37], "O118": [-0.36, -2.83, -1.16], "O128": [-3.05, 0.88, -0.95], "O123": [-2.02, -0.47, -2.61], "In20": [2.03, -0.92, 2.63], "O119": [0.64, 3.36, -0.85], "In19": [-1.1, 2.17, 2.67], "O124": [2.65, 1.88, -1.6], "P14": [-2.75, -2.38, 1.07], "In2": [1.5, -3.62, -0.47], "O216": [0.42, 1.98, -3.46], "Al161": [1.46, 2.96, -2.35], "P10": [3.35, -2.28, 0.89], "Al225": [-1.33, -1.42, -3.83]}}, "change of HSE06's formation energy in a cell of twice the area, eV": -0.07, "higher_forms_without_the_electronic_search": {"r²SCAN": [{"eV_higher": 2.57, "net_spin_moment_mu_B": 0, "new_bonds_angstrom": {"Al144–O263": 1.8, "O165–Al213": 1.95, "O251–O263": 1.47}, "broken_bonds_angstrom": {"Al144–O251": 2.69}}, {"eV_higher": 2.67, "net_spin_moment_mu_B": 0, "new_bonds_angstrom": {"O128–O263": 1.48, "Al144–O263": 1.99}, "broken_bonds_angstrom": {"In3–O128": 2.84}}]}}, {"charge": "−1", "formation_energy_eV": {"HSE06": 1.66, "HISS": 1.86, "r²SCAN": 1.01}, "in_HSE06": {"net_spin_moment_mu_B": 1, "atoms": [{"atom": "O263", "bonds_angstrom": {"In3": 2.079, "In4": 2.153}, "bond_angles_degrees": [129.7], "iao_charge": -0.69}], "new_bonds_angstrom": {"In3–O263": 2.08, "In4–O263": 2.15}, "largest_move_of_a_host_atom_angstrom": {"within 5 Å": 0.45, "beyond": 0.13}, "hirshfeld_spins": {"O263": 0.56, "P11": 0.23}, "hyperfine_couplings_MHz": [{"atom": "P11", "isotope": "P-31", "isotropic": 305.6, "principal_values": [211.6, 213.6, 491.7]}, {"atom": "O263", "isotope": "O-17", "isotropic": -63.0, "principal_values": [-248.3, 27.9, 31.4]}, {"atom": "In19", "isotope": "In-115", "isotropic": 177.2, "principal_values": [155.4, 156.4, 219.7]}, {"atom": "In4", "isotope": "In-115", "isotropic": 52.0, "principal_values": [33.8, 47.0, 75.1]}], "included_correction_for_periodic_images_eV": 0.06, "near_atoms_angstrom": {"O263": [0.61, 0.08, -0.79], "In3": [-1.33, -0.65, -0.61], "P11": [0.05, 0.37, 1.59], "In4": [1.53, 1.78, 0.16], "O118": [-0.29, -2.82, -1.13], "O128": [-2.85, 1.05, -0.95], "O123": [-2.04, -0.5, -2.55], "In20": [1.95, -0.9, 2.64], "O119": [0.56, 3.29, -0.92], "P14": [-2.63, -2.3, 0.97], "O124": [2.7, 1.92, -1.66], "In19": [-1.16, 2.24, 2.78], "In2": [1.55, -3.6, -0.45], "O216": [0.46, 2.03, -3.51], "Al161": [1.5, 2.99, -2.37], "P10": [3.33, -2.22, 0.91], "Al225": [-1.31, -1.4, -3.79]}}, "change of HSE06's formation energy in a cell of twice the area, eV": 0.01, "higher_forms_without_the_electronic_search": {"r²SCAN": [{"eV_higher": 0.42, "net_spin_moment_mu_B": 1, "new_bonds_angstrom": {"In3–O263": 2.45, "Al144–O263": 1.88, "Al161–O263": 1.98}, "broken_bonds_angstrom": {"In3–O118": 3.25}}]}}, {"charge": "−2", "formation_energy_eV": {"HSE06": 2.27, "HISS": 2.64, "r²SCAN": 1.51}, "in_HSE06": {"net_spin_moment_mu_B": 0, "atoms": [{"atom": "O263", "bonds_angstrom": {"P11": 1.572, "In3": 2.041}, "bond_angles_degrees": [137.9], "iao_charge": -0.86}, {"atom": "In3", "bonds_angstrom": {"O123": 2.039, "O263": 2.041, "O128": 2.238, "O118": 2.405, "P14": 2.494}, "iao_charge": 1.07, "iao_charge_in_the_clean_stack": 0.9}, {"atom": "P11", "bonds_angstrom": {"O263": 1.572, "In4": 2.454, "In20": 2.533, "In19": 2.569}, "bond_angles_degrees": [97.2, 102.0, 106.2, 111.2, 117.6, 118.9], "iao_charge": 0.45, "iao_charge_in_the_clean_stack": -0.34}, {"atom": "In7", "bonds_angstrom": {"O127": 2.185, "O117": 2.383}, "bond_angles_degrees": [96.2], "iao_charge": 0.47, "iao_charge_in_the_clean_stack": 0.88}, {"atom": "P10", "bonds_angstrom": {"In20": 2.484, "In21": 2.528, "In2": 2.581}, "bond_angles_degrees": [101.4, 105.8, 107.9], "iao_charge": -0.36, "iao_charge_in_the_clean_stack": -0.36}], "new_bonds_angstrom": {"In3–O263": 2.04, "P11–O263": 1.57, "O165–Al213": 2.2}, "broken_bonds_angstrom": {"In3–P11": 3.38, "In7–P10": 3.02}, "largest_move_of_a_host_atom_angstrom": {"within 5 Å": 0.48, "beyond": 0.6}, "included_correction_for_periodic_images_eV": 0.22, "near_atoms_angstrom": {"O263": [-0.07, 0.04, 0.08], "P11": [0.43, 0.72, 1.41], "In3": [-1.76, -0.89, -0.6], "O118": [-0.41, -2.81, -1.15], "In4": [1.97, 2.32, 0.37], "O123": [-2.0, -0.47, -2.58], "O128": [-3.1, 0.87, -0.92], "In20": [1.87, -0.87, 2.76], "O119": [0.62, 3.37, -0.89], "O124": [2.64, 1.83, -1.61], "In19": [-1.17, 2.26, 2.69], "In2": [1.49, -3.47, -0.31], "P14": [-2.8, -2.31, 1.16], "P10": [3.18, -2.02, 1.0], "O216": [0.42, 1.96, -3.46], "Al161": [1.46, 2.93, -2.36], "Al225": [-1.3, -1.44, -3.79], "O127": [4.62, -0.49, -2.46], "In7": [5.57, -1.47, -0.76], "O117": [-4.77, -2.83, -2.05], "In21": [4.62, -3.57, 2.38]}}, "higher_forms_without_the_electronic_search": {"r²SCAN": [{"eV_higher": 0.21, "net_spin_moment_mu_B": 0, "new_bonds_angstrom": {"In3–O263": 2.11, "In5–H122": 2.06, "Al144–O263": 1.86, "Al161–O263": 1.94}, "broken_bonds_angstrom": {"In3–P14": 3.21, "In3–O118": 3.62}}, {"eV_higher": 0.49, "net_spin_moment_mu_B": 0, "new_bonds_angstrom": {"In3–O263": 2.03, "In4–O263": 2.05}}]}}], "to_add_to_HSE06's_formation_energies_eV": {"with O from amorphous Al₂O₃ that is in equilibrium with the element Al": 5.0}, "charges_tried_and_not_held": {"HSE06": {"+2": "a hole lay in the stack's own filled states, wholly or in part"}, "TASK": {"+1": "a hole lay in the stack's own filled states, wholly or in part"}, "r²SCAN": {"+1": "a hole lay in the stack's own filled states, wholly or in part"}}, "agreement_of_the_functionals": {"formation_energies_of_one_sign": "4 of 4"}, "run_times": ["r²SCAN relaxation in our DFT code (262 atoms): 101 s on 16 vCPUs (AMD EPYC).", "search of the defect's forms with the learned potential PET-MAD, 2 runs (263 atoms): 300 to 341 s each on 16 vCPUs (AMD EPYC, Intel Xeon).", "r²SCAN single point with a search for lower states in our DFT code (262 atoms): 168 s on 16 vCPUs (AMD EPYC).", "r²SCAN rough single points on the proposed forms in our DFT code, 6 runs (263 atoms): 132 to 202 s each on 16 vCPUs (AMD EPYC 9755, Intel Xeon 6975P-C).", "r²SCAN relaxation in our DFT code, 21 runs (262 to 263 atoms): 13 to 30 s each on one H100.", "relaxations with a learned potential, and not DFT, 6 runs (263 atoms): 8 to 14 s each on one shared H100.", "r²SCAN single point with a search for lower states in our DFT code, 4 runs (263 atoms): 17 to 39 s each on one H100.", "HSE06 relaxation in our DFT code (262 atoms): 233 s on 32 vCPUs (AMD EPYC).", "HSE06 single point with a search for lower states in our DFT code (262 atoms): 54 s on one H200.", "HSE06 relaxation in our DFT code, 10 runs (263 to 525 atoms): 20 to 119 s each on one H100.", "HSE06 single point with a search for lower states in our DFT code, 6 runs (263 atoms): 45 to 103 s each on one H100.", "HISS single point with a search for lower states in our DFT code, 4 runs (263 atoms): 63 to 93 s each on one H100.", "HISS single point with a search for lower states in our DFT code (262 atoms): 61 s on one H200.", "TASK single point with a search for lower states in our DFT code, 4 runs (263 atoms): 16 to 30 s each on one H100.", "TASK single point with a search for lower states in our DFT code (262 atoms): 163 s on 16 vCPUs (AMD EPYC).", "HSE06 relaxation in our DFT code (524 atoms): 54 s on one H200."]}